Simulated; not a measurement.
{"formula": "C2H5ClZn", "space_group": "Pbca", "property": "one free layer's structure and bands, and the energy to peel it off the crystal", "method": {"name": "r²SCAN+rVV10, with HSE06 for the gap that is marked so", "program": "dft", "known_error": "In our tests its exfoliation energies lay within the wide scatter of measurements for three crystals and 35% under the one measurement for a fourth, the gaps of 11 monolayers were on average a fifth narrower than tunnelling spectra give on a substrate (which itself narrows them), and the ionisation energies of three dichalcogenides were within 0.15 eV of the usual values on a substrate, so that with the narrow gaps their affinities came out 0.4 to 0.6 eV too large, while wide-gap BN's ionisation energy was 1.5 eV too small. Those tests were all without HSE06."}, "notes": ["X lies along the layer's a, and Y along its b.", "The layer's values leave out spin–orbit coupling.", "The shortest contact between the crystal's layers is H–H.", "The layer was relaxed with about 14 Å of vacuum between its images, keeping its symmetry, and wasn't tested for distortions or unstable vibrations. Its cell is converged to about 0.3% by its stress, with any steps made between relaxations in fixed cells.", "The space group and the ground state are the bulk crystal's, as are the sizes of the errors in the later notes, though their warnings about the method hold for the layer too.", "The remaining notes are on the crystal's structure and ground state.", "The gap in r²SCAN+rVV10 is typically 20 to 30% too narrow, by our tests."], "caution": "Some of these results are doubtful; see the notes after them.", "structure": {"free_layer": {"layer_group_in_its_standard_setting": "pb2_1a", "cell": {"a": 5.839, "b": 6.226, "gamma": 90.0}, "columns": ["element", "x", "y", "height_Å"], "atoms": [["Zn", 0.0146, 0.0304, -1.3], ["Zn", 0.5146, 0.4696, -1.3], ["Zn", 0.0146, 0.5304, 1.3], ["Zn", 0.5146, 0.9696, 1.3], ["C", 0.4326, 0.4508, -4.175], ["C", 0.9326, 0.0492, -4.175], ["C", 0.0831, 0.9423, -3.119], ["C", 0.5831, 0.5577, -3.119], ["C", 0.0831, 0.4423, 3.119], ["C", 0.5831, 0.0577, 3.119], ["C", 0.4326, 0.9508, 4.175], ["C", 0.9326, 0.5492, 4.175], ["H", 0.4753, 0.5071, -5.181], ["H", 0.9753, 0.9929, -5.181], ["H", 0.4521, 0.2764, -4.174], ["H", 0.9521, 0.2236, -4.174], ["H", 0.2513, 0.4851, -4.014], ["H", 0.7513, 0.0149, -4.014], ["H", 0.264, 0.9778, -3.297], ["H", 0.764, 0.5222, -3.297], ["H", 0.0657, 0.7677, -3.161], ["H", 0.5657, 0.7323, -3.161], ["H", 0.0657, 0.2677, 3.161], ["H", 0.5657, 0.2323, 3.161], ["H", 0.264, 0.4778, 3.297], ["H", 0.764, 0.0222, 3.297], ["H", 0.2513, 0.9851, 4.014], ["H", 0.7513, 0.5149, 4.014], ["H", 0.4521, 0.7764, 4.174], ["H", 0.9521, 0.7236, 4.174], ["H", 0.4753, 0.0071, 5.181], ["H", 0.9753, 0.4929, 5.181], ["Cl", 0.0918, 0.4232, -0.889], ["Cl", 0.5918, 0.0768, -0.889], ["Cl", 0.0918, 0.9232, 0.889], ["Cl", 0.5918, 0.5768, 0.889]], "relaxed_in": "r²SCAN+rVV10"}, "bulk_crystal": {"cell": {"a": 5.883, "b": 21.255, "c": 6.166}, "sites": [["Zn", "8c", 0.183, 0.1899, 0.0163], ["C", "8c", 0.1102, 0.1036, 0.9398], ["C", "8c", 0.248, 0.5556, 0.0642], ["H", "8c", 0.071, 0.5977, 0.5261], ["H", "8c", 0.0685, 0.5583, 0.0201], ["H", "8c", 0.1311, 0.0977, 0.7649], ["H", "8c", 0.1962, 0.0074, 0.0316], ["H", "8c", 0.2407, 0.0625, 0.2394], ["Cl", "8c", 0.1019, 0.2071, 0.4211]], "relaxed_in": "r²SCAN+rVV10", "starting_structure": "a measured one from the Crystallography Open Database"}}, "values": {"exfoliation_energy_meV_per_Å2": 11.7, "exfoliation_energy_meV_per_atom": 12, "layer_band_gap_eV": 4.18, "layer_gap_is_direct": null, "layer_least_direct_gap_eV": 4.19, "layer_least_direct_gap_at": "Γ", "layer_band_gap_hse06_eV": 4.96, "layer_ionisation_energy_eV": 6.35, "layer_electron_affinity_eV": 2.17, "layer_magnetic_order": "none", "layer_thickness_between_outermost_nuclei_Å": 10.36, "layer_strain_when_freed_percent": {"least": -0.7, "greatest": 1.0}, "layer_spacing_in_the_crystal_Å": 10.63, "shortest_contact_between_layers_Å": 2.35}, "ground_state": {"method": "r²SCAN+rVV10", "program": "dft", "energy_above_hull_meV_per_atom": 103, "magnetic_order": "none"}, "notes_on_the_results": {"notes": ["The layer's gap comes out indirect, with its valence top at a point 0.4 of the way from Γ to Y and its conduction bottom at Γ, but by under 0.1 eV, too little for the method to settle.", "In HSE06, by the DFT code, at the same positions and without spin–orbit coupling, the layer's gap is 4.96 eV, direct or nearly so. The crystal's gap in HSE06 is 4.78 eV."]}, "run_times": {"this_property": ["r²SCAN+rVV10 single point, 12 runs: from 9 s (36 atoms, 16 k-points, cell with vacuum) to 30 s (72 atoms, 32 k-points) on 16 vCPUs (AMD EPYC), summing to 4.2 min.", "r²SCAN+rVV10 relaxation in a fixed cell, 6 runs: from 14 s (36 atoms, 16 k-points, cell with vacuum, 5 steps) to 76 s (72 atoms, 32 k-points, 15 steps) on 16 vCPUs (AMD EPYC), summing to 3.1 min.", "r²SCAN+rVV10 single point with band energies, 2 runs (36 atoms, 16 k-points, cell with vacuum): 22 s (bands at 27 k-points) and 27 s (bands at 43 k-points) on 16 vCPUs (AMD EPYC).", "HSE06 single point with band energies (36 atoms, 12 k-points, bands at 3 k-points, cell with vacuum): 30 s on 32 vCPUs (AMD EPYC).", "HSE06 single point (72 atoms, 12 k-points): 25 s on 32 vCPUs (AMD EPYC).", "Together these used 2.6 vCPU-hours."]}}